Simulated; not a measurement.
{"material": "amorphous SiO₂/largely crystalline HfO₂ with an oxide layer of 50% Ge and 50% Y", "family": "dipole layers between amorphous silica and largely crystalline hafnia", "design": {"dopant": "Y", "codopant": "Ge", "share": 50}, "added_cations_1e14_per_cm2": {"Ge": 3.63, "Y": 3.63}, "method": "Learned potentials made this structure. NEP89 quenched the two films, and PET-MAD relaxed them, and then, with every mass set to 25 u, melted the middle of the stack at 5000 K, held it at 3200 K for 4.5 ps, cooled it to 1400 K in 9 ps and then to 100 K, and relaxed it. r²SCAN at 500 eV (PAW, Γ point, dipole correction) then relaxed it for up to 12 steps, towards 0.12 eV/Å. Atoms tagged 0 stayed where the potentials put them, and those tagged 2 moved as one body. The undoped stacks' and crystalline oxides' values were calculated beforehand in the DFT code, with the same PAW files. A threshold shift is the vacuum step of a blank, which is the same stack with a layer of HfO₂, less this stack's.", "check_against_measurements": "This method missed its check: for six elements, differences between mean shifts were 0.32 V off, where 0.25 was allowed and predicting no change gives 0.44. That supports a large change's direction, and not its size. The other quantities are unchecked. No measured shift was compared for Ge. Measured with Y alone, in other stacks: −0.14 V for 0.1 nm of its oxide, and −0.22 V for 0.7 nm (Zheng et al., IEEE Transactions on Electron Devices, 2022).", "limits": "There is no silicon channel, gate metal or fixed charge, and the layer was put at the interface by hand. The potentials have no explicit long-range electrostatics. PET-MAD's energies favour large dipoles more than r²SCAN's do, so it probably exaggerates differences between layers. The slab's free faces can set its gap. The melt's height is fixed by an assumed volume for each oxide, which the added thickness mostly repeats.", "note": "This is one small glass. Its step scatters from glass to glass by 0.6 to 1.2 V, depending on the layer, so only the mean of many is a prediction. A state's shares are as the DFT code divides it among the atoms, and another division would give other shares.", "zero_of_the_shifts": "The blank only adds HfO₂ to HfO₂, which should shift nothing, yet its vacuum step lies 0.26 ± 0.05 V from that of the stack with no layer, for an unknown cause. So the zero of these shifts is unsure by about that much, and those from the blank were mostly more negative than the measured ones. This layer's mean shift is negative from the blank and positive from the stack with no layer, so the calculation doesn't show which way it moves a threshold.", "threshold_shift_of_all_cells_V": {"mean": -0.162, "standard_error": 0.073, "cells": 127, "mean_from_the_stack_with_no_layer": 0.098}, "r2SCAN": {"vacuum_step_hafnia_less_silica_eV": -0.699, "slab_gap_eV": 4.239, "highest_filled_state_shares": {"O": 0.95, "Si": 0.0, "Hf": 0.05, "Y": 0.0, "Ge": 0.0}, "lowest_empty_state_shares": {"O": 0.61, "Si": 0.1, "Hf": 0.15, "Y": 0.06, "Ge": 0.08}, "threshold_shift_V": -0.945, "largest_force_left_eV_per_angstrom": 0.088, "dopants": {"Ge": {"effective_coordination_number": 4.17, "oxygen_bond_angstrom": 1.765, "share_of_its_oxygens_on_Si": 0.24, "share_of_its_oxygens_on_Hf": 0.53}, "Y": {"effective_coordination_number": 4.76, "oxygen_bond_angstrom": 2.266, "share_of_its_oxygens_on_Si": 0.42, "share_of_its_oxygens_on_Hf": 0.63}}, "Si_O_Si_bridges": 41, "oxygens_on_one_Si": 14, "O_O_bonds": 0}, "structure_from_the_learned_potentials": {"cell_angstrom": [10.5, 10.5, 29.0], "elements": "O Si Si O O Si Si O O Si O O Si O O O O O Si O O O O O O O O O Si O O Si O O O Si Si O O O Si O O O Si O O Si O O Si Si Si O Si O O O O Si O O Si Si Si O Si Si O O O O O O Hf O Hf Hf O O O O Hf Hf O Hf O O O O O O Hf Hf O O Hf Hf O O Hf O O Hf Hf O O O O Hf Hf O O Hf O O Hf O O O O O Hf O O Hf O Hf O Hf O O O O Hf O O O Hf O O O O Hf O O Y Ge Ge Y Ge O O O O O O O Ge O Y O O O O Y", "tags": "0111010000010110100011110101010100000000111101111010001110010101110110011122112221212211122212112211221222211112112111221212121112222212112211211111111111111111111111", "positions_angstrom": [[0.079, 10.281, 7.59], [2.094, 10.267, 14.209], [7.065, 5.809, 10.898], [0.597, 3.466, 9.652], [1.404, 2.57, 7.386], [6.921, 3.299, 9.12], [5.028, 10.358, 6.954], [2.867, 2.865, 5.276], [10.083, 4.404, 7.609], [9.795, 4.608, 5.998], [2.537, 8.238, 8.358], [8.375, 2.87, 9.844], [1.362, 2.436, 5.764], [8.916, 9.074, 11.978], [4.36, 0.427, 10.77], [9.0, 10.304, 5.43], [7.888, 7.132, 10.469], [5.268, 10.115, 8.533], [1.043, 3.939, 8.186], [8.203, 4.44, 5.647], [8.721, 9.23, 9.275], [5.594, 6.281, 11.366], [0.099, 2.483, 11.777], [0.832, 8.902, 10.237], [4.459, 1.349, 6.65], [6.249, 10.369, 13.45], [0.972, 0.906, 5.374], [4.359, 8.286, 10.243], [0.024, 10.211, 5.952], [1.512, 4.659, 11.905], [4.045, 9.175, 6.421], [4.517, 2.034, 11.008], [6.815, 3.069, 7.43], [0.403, 8.743, 5.431], [2.076, 5.134, 7.791], [9.358, 0.05, 8.642], [3.682, 5.298, 8.013], [0.218, 3.483, 5.237], [10.279, 6.094, 5.548], [7.656, 1.917, 5.311], [4.23, 6.747, 10.704], [2.781, 7.167, 16.529], [7.681, 5.18, 12.264], [2.936, 2.578, 11.145], [0.621, 7.326, 6.171], [3.916, 5.606, 9.584], [5.179, 2.308, 12.453], [5.143, 9.696, 10.079], [6.6, 9.477, 10.741], [2.228, 7.192, 5.96], [5.015, 9.371, 16.69], [4.264, 2.882, 6.122], [7.805, 0.562, 6.176], [8.265, 0.832, 7.721], [9.921, 2.495, 10.263], [5.579, 2.615, 9.848], [6.907, 4.87, 9.574], [6.435, 10.212, 6.172], [4.238, 3.925, 7.379], [1.506, 6.192, 11.522], [4.31, 6.599, 7.259], [3.063, 6.695, 11.858], [3.308, 7.849, 6.969], [1.642, 3.075, 12.049], [1.131, 7.802, 9.058], [9.998, 0.949, 9.815], [7.058, 3.302, 5.859], [8.028, 8.73, 10.65], [1.451, 5.354, 14.847], [5.545, 3.432, 5.242], [0.199, 7.421, 7.756], [2.064, 8.689, 13.786], [9.643, 7.304, 20.162], [4.002, 4.494, 15.303], [4.228, 3.75, 22.237], [0.346, 3.753, 23.711], [5.832, 8.844, 19.713], [2.572, 1.172, 17.398], [5.644, 5.505, 21.754], [3.114, 5.5, 21.949], [2.788, 0.249, 23.759], [6.964, 2.167, 17.543], [6.892, 1.999, 23.337], [0.258, 5.747, 19.585], [8.365, 5.5, 21.949], [6.893, 8.998, 23.337], [0.481, 7.048, 12.397], [6.926, 0.076, 19.196], [3.44, 0.486, 13.711], [8.037, 7.248, 23.761], [5.597, 3.753, 23.709], [5.641, 2.003, 21.752], [3.209, 6.978, 18.382], [1.643, 8.998, 23.339], [5.813, 6.849, 13.991], [9.92, 3.748, 19.914], [1.643, 5.499, 23.34], [4.229, 7.25, 22.238], [1.668, 0.262, 15.724], [0.745, 0.214, 13.329], [1.642, 1.999, 23.337], [0.347, 0.253, 23.71], [6.639, 9.59, 16.602], [9.48, 3.75, 22.237], [9.479, 7.252, 22.237], [0.346, 7.254, 23.713], [0.392, 2.004, 21.754], [9.716, 0.258, 20.213], [1.348, 0.166, 18.683], [5.692, 3.55, 16.26], [6.091, 5.354, 19.501], [3.115, 8.999, 21.949], [1.396, 7.545, 19.067], [8.515, 3.65, 18.058], [8.038, 0.249, 23.76], [2.13, 5.158, 18.946], [8.179, 0.275, 17.406], [4.502, 3.687, 20.154], [2.787, 7.247, 23.762], [3.114, 2.002, 21.948], [4.323, 7.333, 20.155], [8.364, 9.0, 21.949], [0.401, 9.01, 12.174], [2.789, 3.749, 23.763], [4.773, 8.402, 17.981], [9.478, 0.251, 22.236], [8.825, 0.399, 15.546], [5.817, 1.812, 19.486], [7.13, 3.574, 19.76], [4.228, 0.251, 22.236], [5.596, 0.254, 23.71], [0.394, 5.504, 21.755], [8.365, 2.001, 21.947], [5.596, 7.253, 23.713], [0.054, 9.051, 19.429], [0.393, 9.003, 21.753], [9.57, 1.818, 18.025], [1.804, 2.802, 16.303], [6.893, 5.499, 23.339], [5.643, 9.003, 21.754], [6.903, 4.816, 17.562], [6.878, 7.166, 19.556], [8.039, 3.749, 23.762], [0.318, 1.834, 19.634], [4.576, 0.3, 20.102], [9.334, 9.248, 17.948], [3.485, 7.012, 14.579], [2.382, 3.898, 15.052], [5.097, 1.096, 13.747], [6.954, 8.76, 14.532], [3.353, 3.869, 18.821], [1.827, 2.833, 13.676], [9.387, 3.6, 16.002], [5.291, 1.927, 15.242], [2.112, 2.552, 19.014], [8.397, 6.702, 14.633], [6.811, 4.255, 14.798], [1.235, 6.422, 9.941], [7.12, 5.683, 13.898], [4.31, 2.646, 17.842], [9.967, 5.616, 15.758], [4.713, 8.741, 15.258], [4.178, 0.163, 17.077], [9.704, 5.442, 17.929], [4.462, 5.288, 18.191], [10.377, 1.743, 15.142]]}, "structure_after_r2SCAN": {"cell_angstrom": [10.5, 10.5, 29.0], "elements": "O Si Si O O Si Si O O Si O O Si O O O O O Si O O O O O O O O O Si O O Si O O O Si Si O O O Si O O O Si O O Si O O Si Si Si O Si O O O O Si O O Si Si Si O Si Si O O O O O O Hf O Hf Hf O O O O Hf Hf O Hf O O O O O O Hf Hf O O Hf Hf O O Hf O O Hf Hf O O O O Hf Hf O O Hf O O Hf O O O O O Hf O O Hf O Hf O Hf O O O O Hf O O O Hf O O O O Hf O O Y Ge Ge Y Ge O O O O O O O Ge O Y O O O O Y", "tags": "0111010000010110100011110101010100000000111101111010001110010101110110011122112221212211122212112211221222211112112111221212121112222212112211211111111111111111111111", "positions_angstrom": [[0.079, 10.281, 7.59], [2.3, 10.216, 14.0], [7.162, 5.775, 10.749], [0.582, 3.456, 9.639], [1.404, 2.57, 7.386], [6.935, 3.275, 9.089], [5.028, 10.358, 6.954], [2.867, 2.865, 5.276], [10.083, 4.404, 7.609], [9.795, 4.608, 5.998], [2.537, 8.238, 8.358], [8.369, 2.854, 9.846], [1.362, 2.436, 5.764], [8.902, 8.965, 11.992], [4.45, 0.394, 10.776], [9.0, 10.304, 5.43], [8.045, 7.062, 10.34], [5.268, 10.115, 8.533], [1.043, 3.939, 8.186], [8.203, 4.44, 5.647], [8.744, 9.224, 9.262], [5.719, 6.322, 11.216], [0.125, 2.468, 11.762], [0.812, 8.875, 10.229], [4.459, 1.349, 6.65], [6.5, 10.481, 13.218], [0.972, 0.906, 5.374], [4.309, 8.272, 10.225], [0.024, 10.211, 5.952], [1.582, 4.596, 11.809], [4.045, 9.175, 6.421], [4.547, 2.013, 10.931], [6.815, 3.069, 7.43], [0.403, 8.743, 5.431], [2.076, 5.134, 7.791], [9.358, 0.05, 8.642], [3.682, 5.298, 8.013], [0.218, 3.483, 5.237], [10.279, 6.094, 5.548], [7.656, 1.917, 5.311], [4.295, 6.721, 10.657], [3.065, 7.133, 16.241], [7.795, 5.072, 12.055], [2.956, 2.514, 10.991], [0.621, 7.326, 6.171], [3.943, 5.564, 9.574], [5.203, 2.376, 12.352], [5.161, 9.644, 10.064], [6.607, 9.303, 10.689], [2.228, 7.192, 5.96], [5.318, 9.212, 16.378], [4.264, 2.882, 6.122], [7.805, 0.562, 6.176], [8.265, 0.832, 7.721], [9.916, 2.487, 10.268], [5.591, 2.588, 9.767], [6.928, 4.864, 9.43], [6.435, 10.212, 6.172], [4.238, 3.925, 7.379], [1.586, 6.137, 11.508], [4.31, 6.599, 7.259], [3.163, 6.596, 11.842], [3.308, 7.849, 6.969], [1.702, 3.011, 11.947], [1.142, 7.783, 9.055], [9.993, 0.943, 9.815], [7.058, 3.302, 5.859], [8.073, 8.649, 10.609], [1.701, 5.288, 14.641], [5.545, 3.432, 5.242], [0.199, 7.421, 7.756], [2.205, 8.643, 13.584], [9.984, 7.14, 19.824], [4.248, 4.454, 15.02], [4.567, 3.574, 21.897], [0.685, 3.577, 23.372], [6.188, 8.663, 19.373], [2.903, 1.023, 17.15], [5.982, 5.329, 21.414], [3.452, 5.324, 21.609], [3.127, 0.073, 23.42], [7.293, 2.041, 17.266], [7.23, 1.823, 22.998], [0.596, 5.589, 19.264], [8.704, 5.324, 21.609], [7.231, 8.823, 22.998], [0.562, 6.983, 12.389], [7.251, -0.097, 18.873], [3.652, 0.406, 13.51], [8.376, 7.072, 23.421], [5.936, 3.577, 23.369], [5.98, 1.827, 21.412], [3.542, 6.793, 18.047], [1.982, 8.822, 22.999], [6.068, 6.814, 13.758], [10.224, 3.568, 19.568], [1.981, 5.323, 23.0], [4.568, 7.074, 21.898], [1.91, 0.192, 15.52], [0.94, 0.192, 13.146], [1.981, 1.823, 22.997], [0.685, 0.077, 23.371], [6.935, 9.469, 16.277], [9.818, 3.574, 21.897], [9.817, 7.076, 21.898], [0.685, 7.078, 23.374], [0.73, 1.828, 21.414], [10.006, 0.09, 19.858], [1.669, 0.001, 18.412], [5.907, 3.552, 16.062], [6.388, 5.224, 19.199], [3.454, 8.823, 21.609], [1.747, 7.368, 18.768], [8.828, 3.517, 17.748], [8.377, 0.073, 23.42], [2.458, 4.993, 18.599], [8.486, 0.11, 17.105], [4.82, 3.577, 19.832], [3.126, 7.071, 23.422], [3.453, 1.826, 21.608], [4.702, 7.078, 19.795], [8.703, 8.825, 21.609], [0.442, 8.95, 12.166], [3.127, 3.573, 23.423], [5.155, 8.174, 17.628], [9.817, 0.075, 21.896], [9.077, 0.218, 15.218], [6.139, 1.651, 19.168], [7.431, 3.453, 19.461], [4.566, 0.075, 21.896], [5.935, 0.078, 23.37], [0.732, 5.328, 21.415], [8.703, 1.825, 21.608], [5.934, 7.077, 23.373], [0.389, 8.885, 19.097], [0.732, 8.827, 21.413], [9.941, 1.664, 17.592], [2.142, 2.745, 16.154], [7.232, 5.323, 22.999], [5.982, 8.827, 21.414], [7.25, 4.728, 17.287], [7.245, 7.015, 19.26], [8.377, 3.573, 23.422], [0.615, 1.665, 19.298], [4.898, 0.141, 19.767], [9.67, 9.087, 17.606], [3.756, 6.952, 14.3], [2.625, 3.837, 14.87], [5.276, 1.105, 13.592], [7.262, 8.791, 14.159], [3.651, 3.687, 18.513], [1.99, 2.75, 13.544], [9.628, 3.539, 15.697], [5.444, 1.892, 15.103], [2.44, 2.373, 18.799], [8.642, 6.638, 14.362], [7.024, 4.186, 14.577], [1.3, 6.412, 9.934], [7.338, 5.624, 13.702], [4.624, 2.444, 17.595], [10.207, 5.568, 15.472], [4.978, 8.708, 14.91], [4.468, -0.037, 16.853], [10.031, 5.303, 17.628], [4.784, 5.055, 17.764], [10.6, 1.671, 15.008]]}, "run_times": ["melt and quench of 2 cells with the learned potential PET-MAD, 64 runs (166 atoms): 2,985 to 5,822 s each on 4 vCPUs (AMD EPYC, Intel Xeon).", "r²SCAN relaxation, 128 runs (166 atoms): 103 to 894 s each on 16 vCPUs (AMD EPYC, Intel Xeon).", "HSE06 single point, 4 runs (166 atoms): 470 to 863 s each on 16 vCPUs (AMD EPYC, Intel Xeon)."]}